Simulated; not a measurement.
{"step": "CH2C(CH)O* → CH2CCH* + O*", "face": "NiSi₂(111)", "about": "Part of a network of reactions for the thermal atomic layer deposition of NiSi2 on itself. The slab was cut from the crystal at rev-vdW-DF2's lattice (a = 5.437 Å), and is 10.9 Å thick, with its lowest 50% of atoms held and Si outermost. In rev-vdW-DF2 it had the lowest surface energy of 18 endings of 9 low-index faces that aren't polar, each in its smallest cell, at chemical potentials midway between those of the film's equilibria with its two neighbouring solids. In rev-vdW-DF2's tests of this slab with Cl, CO and an adatom, a finer k-mesh than the energies' moved an energy of adsorption by up to 0.02 eV (2.5%), a wider cell (where the site was the same) by 0.009 eV (1.1%), and more held layers by 0.01 eV (1.2%), where the percentages are of those energies' mean size.", "method": "Plane-wave PAW DFT in our DFT code. rev-vdW-DF2 made the structures and vibrations, from starts that learned potentials proposed, and r²SCAN+rVV10, optB88-vdW and RPBE are single points on those structures. optB88-vdW is close kin to rev-vdW-DF2, so their agreement shows little, and RPBE has no dispersion, so it binds large fragments too weakly. A star marks what is adsorbed. Each fragment is alone in its cell on a clean face, where a film that grows is crowded and rough. Energies are electronic, with no zero-point energy unless they say so. The slab is Ni36Si72, with its lowest 54 atoms held, in a cell of 1.15 nm² by 27.5 Å, with a dipole correction. Its k-mesh is 2×2 shifted for structures and 3×3 shifted for energies, which are extrapolated from a Gaussian smearing of 0.2 eV. Each energy had a search for lower electronic states. rev-vdW-DF2's also tested for a magnet, and the other methods have spin only where it found one. Wavenumbers are with the slab held still, so by the reduced mass the stretch of a bond to one of its atoms is too low, by up to about half where that atom is much the lighter. Reactants and products are each at their lowest found, and apart, from runs that aren't among those timed here. Atoms count as bonded within 1.22 times the sum of their covalent radii plus 0.1 Å, and hollows of different stacking aren't told apart.", "search": "The learned potential PET-MAD began 18 scans and 40 guesses with the bonds half made, and refined the lowest, which it also tried at 24 other places. Another learned potential climbed from 32 copies of the lowest tops. DFT tried 2 of the lowest paths, and a lower one may exist. Moves between sites and conformers are taken to be faster than the step. One calculator jumped between all these structures, which is the likely cause of any warning on its trajectory's energy.", "known_errors": ["Against 15 barriers of small molecules on Ru, Rh, Ir and NiAl, derived from measurements (three are those of functionals that match molecular beams, one of them RPBE), the mean absolute error was 0.41 eV (46% of the mean size) in rev-vdW-DF2, 0.50 (55%) in r²SCAN+rVV10, 0.35 (39%) in optB88-vdW and 0.16 (18%) in RPBE. On average rev-vdW-DF2 put the 7 from the gas 0.56 eV (77%) too low, the 5 splittings on the surface 0.29 eV (31%) too low and the 3 recombinations 0.28 eV (22%) too high. In rev-vdW-DF2, 29 differences between them of over 0.2 eV (0.87 on average) were 58% off, and 86% had the right sign. So rev-vdW-DF2 missed our pass mark (0.2 eV and 25%, with differences under 50% off and 85% right in sign). RPBE met it. Trends between faces are barely tested. No measured case had a halogen, a precursor or a large ligand, or was on Mo or a silicide.", "A random 162 steps were searched again on PET-MAD alone, about three times as hard and from another seed. In rev-vdW-DF2 its top was over 0.1 eV lower (about 14% of a typical barrier) in 24, and that much higher in 11. Only 10 of the lower ones were converged saddles that lead to the products, and those were at most 0.5 eV lower.", "As a test of the program alone, VASP made r²SCAN+rVV10 single points on the same structures for 1099 steps of smaller fragments without spin. Its barriers differed from our DFT code's by a mean 0.004 eV (0.6% of their mean size), and by at most 0.03."], "outcome": "The top is a saddle that was converged on DFT's forces, with a negative curvature along its mode. DFT relaxations from its two sides gave the structures before and after it. Those could stop at 0.05 eV/Å, so either may be a shelf and no true minimum.", "top_above_the_reactants_eV": {"rev-vdW-DF2": 1.19, "r²SCAN+rVV10": 1.26, "optB88-vdW": 1.12, "RPBE": 1.1, "range": "0.16 eV, 14% of their mean size (0.14 eV without RPBE)"}, "reaction_energy_eV": {"rev-vdW-DF2": 0.43, "r²SCAN+rVV10": 0.52, "optB88-vdW": 0.34, "RPBE": 0.32, "range": "0.20 eV, 50% of their mean size (0.18 eV without RPBE)", "signs": "agree"}, "rates": {"about": "By transition-state theory, at kT/h over the highest in free energy of the top and the two sides, with no tunnelling, diffusion or count of equivalent paths. Where two fragments meet, a constant is per site, and is to be multiplied by both coverages. The adsorbate's atoms vibrate harmonically on a rigid slab, with imaginary modes and those under 50 cm⁻¹ raised to that, which understates the entropy of what is loosely bound.", "°C": [200, 300, 400], "forward": {"rev-vdW-DF2_zero_point_change_to_the_top_eV": -0.11, "rev-vdW-DF2_prefactor_over_the_top_at_300_°C_per_s": "2.9e+13", "log10_rate_constant_per_s": {"rev-vdW-DF2": [1.9, 4.0, 5.5], "r²SCAN+rVV10": [1.1, 3.3, 4.9], "optB88-vdW": [2.6, 4.5, 6.0], "RPBE": [2.8, 4.7, 6.1], "range": [1.7, 1.4, 1.2], "range_without_RPBE": [1.5, 1.2, 1.1]}}, "backward": {"rev-vdW-DF2_zero_point_change_to_the_top_eV": -0.06, "rev-vdW-DF2_prefactor_over_the_top_at_300_°C_per_s": "6.3e+12", "log10_rate_constant_per_s": {"rev-vdW-DF2": [5.3, 6.7, 7.6], "r²SCAN+rVV10": [5.4, 6.7, 7.7], "optB88-vdW": [5.0, 6.4, 7.4], "RPBE": [5.1, 6.5, 7.4], "range": [0.4, 0.3, 0.3], "range_without_RPBE": [0.4, 0.3, 0.3]}}}, "in_rev-vdW-DF2": {"apart": {"CH2C(CH)O*": "C to 1 Ni and 1 Si; C to 1 Si; O to 1 Si", "CH2CCH*": "C to 1 Ni and 1 Si (×2); C to 1 Si", "O*": "O to 1 Si"}, "along_the_path": {"before": {"eV_against_the_top_on_the_structures_mesh": -1.2, "parting_C3–O7_Å": 1.37, "bonded": "C to 1 Ni and 1 Si; C to 1 Si; O to 1 Si"}, "top": {"eV_against_the_top_on_the_structures_mesh": 0.0, "parting_C3–O7_Å": 1.84, "bonded": "C to 1 Si (×2); C to 1 Ni; O to 1 Si"}, "after": {"eV_against_the_top_on_the_structures_mesh": -0.62, "parting_C3–O7_Å": 3.03, "bonded": "C to 1 Si (×2); C to 1 Ni and 2 Si; O to 1 Si"}}, "at_the_top": {"bonds_to_the_slab_Å": {"C1–Si(s)": [1.8], "C3–Ni(s)": [2.07], "C4–Si(s)": [1.91], "O7–Si(s)": [1.62]}, "own_bonds_Å": {"C1–H2": 1.09, "C1–C3": 1.41, "C3–C4": 1.51, "C4–H5": 1.1, "C4–H6": 1.1}, "bader_charge_e": -2.58, "bader_charges_e": {"C1": -0.84, "H2": 0.05, "C3": -0.04, "C4": -0.6, "H5": 0.04, "H6": 0.06, "O7": -1.24}, "work_function_eV": {"clean": 4.74, "with_it": 4.97}, "d_band_centre_of_the_bonded_atoms_when_clean_eV": -2.67, "largest_move_of_a_slab_atom_Å": 0.11, "wavenumbers_cm-1": "412i 126 143 174 338 358 409 539 561 670 707 747 889 1005 1034 1102 1249 1365 2950 3018 3037", "structure_Å": "C1 0.00 0.00 1.65; H2 0.40 -0.01 2.67; C3 -1.17 0.68 1.27; C4 -1.52 2.06 1.78; H5 -0.85 2.42 2.57; H6 -2.57 2.16 2.07; O7 -2.70 -0.27 1.63; Si(s) 0.65 -0.53 0.07; Ni(s) -1.29 0.60 -0.80; Si(s) -1.31 2.84 0.04; Si(s) -3.17 -0.52 0.10"}}, "run_times": ["a search for a fragment's poses with the learned potential PET-MAD (115 atoms): 635 s on 16 vCPUs (AMD EPYC).", "a search for a step's saddles with the learned potential PET-MAD (115 atoms): 1,505 s on 16 vCPUs (Intel Xeon).", "rev-vdW-DF2 search for a saddle and its ends in our DFT code, with the learned potential PET-MAD choosing the steps (115 atoms): 781 s on 16 vCPUs (AMD EPYC).", "rev-vdW-DF2 relaxation of a slab in our DFT code (108 atoms): 33 s on 16 vCPUs (AMD EPYC).", "rev-vdW-DF2 single point on a slab in our DFT code, with a search for lower electronic states, 3 runs (108 to 115 atoms): 26 to 427 s each on 16 vCPUs (AMD EPYC, Intel Xeon).", "r²SCAN+rVV10 single point on a slab in our DFT code, with a search for lower electronic states, 2 runs (108 to 115 atoms): 128 to 208 s each on 16 vCPUs (AMD EPYC).", "optB88-vdW single point on a slab in our DFT code, with a search for lower electronic states, 2 runs (108 to 115 atoms): 47 to 207 s each on 16 vCPUs (AMD EPYC, Intel Xeon).", "RPBE single point on a slab in our DFT code, with a search for lower electronic states, 2 runs (108 to 115 atoms): 42 to 45 s each on 16 vCPUs (AMD EPYC).", "searches for saddles and their ends with a learned potential, and not DFT (115 atoms): 7 s on one shared H100.", "rev-vdW-DF2 force constants of an adsorbate by finite differences in our DFT code, 2 runs (115 atoms): 309 to 648 s each on 16 vCPUs (AMD EPYC, Intel Xeon)."]}